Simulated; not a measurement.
{"material": "Pm-3n V₃Sn(100) on Fm-3m HoTe(100)", "family": "joints between two conductors", "design": {"substrate": "HoTe", "film": "V3Sn", "fit": 1}, "method": "One abrupt interface between two stoichiometric slabs in vacuum, at 0 K, with the film strained to the substrate. Indices are on the axes of each space group's standard setting. Each crystal was relaxed beforehand in r²SCAN+rVV10 in VASP. The learned potential PET-MAD ranked its faces and endings, and with D3 chose the arrangement, and but for magnetic metals and some other magnets set the film's thinning and inner displacements and each slab's far face, which DFT holds as they are. r²SCAN+rVV10 in our DFT code (PAW, 480 eV, dipole correction) relaxed up to 6 Å on each side of the interface, and the same atoms of each slab alone, for up to three pairs of endings. The values are those of the pair with the highest work of separation less the cost of its two cuts, which is the potential's less what the bare slabs gain in DFT.", "check_against_measurements": {"summary": "The works were compared with published values for 30 pairs. The 6 pairs of solid elements, whose values rest on estimated surface energies, were 0.27 J/m² off (root mean square), but the 24 of a metal on a carbide, nitride or boride, mostly measured as liquid drops and then raised by 28% (the median by which the solid metals' calculated surface energies exceed their liquids' measured surface tensions), were 1.3 J/m² too high on average, and their differences hardly beat predicting none (1.15 against 1.26 J/m²). The work functions of 41 faces, nearly all of elements, were 0.31 eV off, and 0.11 eV too low on average. Works between other compounds, and the distance, are unchecked. About a fifth of the library was added after this comparison: most of its magnets, ordered alloys and semimetals, every crystal of over 24 atoms, and those with Pr, Nd or a noble gas.", "properties": {"work of separation": {"bar": "missed, with an error in a change of 1.18 J/m², against a bar of 0.45 and 1.44 for predicting no change", "least_change_taken_as_resolved": "1.45 J/m²"}, "contact potential": {"bar": "missed, with an error in a change of 0.41 eV, against a bar of 0.30 and 0.82 for predicting no change", "least_change_taken_as_resolved": "0.45 eV"}}}, "known_limit": "Where our DFT code holds a lanthanide's 4f shell in the core, it uses pslibrary's PAW files with an added f projector. That projector was set by agreement with VASP, so a repeat in VASP isn't wholly independent.", "warnings": ["The 4f electrons of Ho are held in the core, as for a trivalent atom, by pslibrary's PAW files with an added f projector that was set by agreement with VASP.", "Nothing tests how far the two crystals would react in time, or whether this interface could be grown. Other faces, endings or oxygen contents can give very different values."], "caution": "Some of these results are doubtful; see the notes after them.", "substrate": {"formula": "HoTe", "space_group": "Fm-3m", "lattice_lengths_A": [6.089, 6.089, 6.089], "face": "(100)", "cells_in_the_ending": 1, "outer_planes_before_relaxing": "HoTe, HoTe at 3.0 Å", "on_the_relaxed_bare_face": "each element's outermost atom lies at a depth of 0.0 Å for Te and 0.7 Å for Ho", "bare_work_function_eV": 3.3}, "film": {"formula": "V3Sn", "space_group": "Pm-3n", "lattice_lengths_A": [4.928, 4.928, 4.928], "face": "(100)", "cells_in_the_ending": 1, "outer_planes_before_relaxing": "V, V₂Sn at 1.2 Å, V at 2.5 Å", "on_the_relaxed_bare_face": "each element's outermost atom lies at a depth of 0.0 Å for V and 0.8 Å for Sn", "note": "The lattice lengths are the unstrained crystal's, and the bare levels the strained film's.", "bare_work_function_eV": 3.65}, "fit": "4 cells of V₃Sn(100) on 5 of HoTe(100), with [001] along [01-3], in 92.7 Å² and 120 atoms; the film is strained by −2.3% and −2.3% in the plane and +2.3% along its normal", "values": {"work_of_separation_J_per_m2": 1.56, "shortest_distance_across_A": 2.68, "contact_potential_eV": 0.35}, "standard_errors": {}, "definitions": {"work_of_separation_J_per_m2": "The energy to part the interface into two relaxed slabs, with the film still strained.", "shortest_distance_across_A": "The shortest distance between an atom of the substrate and one of the film.", "contact_potential_eV": "The film's work function less the substrate's, on the bare faces that join."}, "search": ["the learned potential PET-MAD, with D3's dispersion, relaxed 32 placings of 2 pairs of endings, and has a work of separation of 1.58 J/m² for this one", "HoTe ends, before relaxing and in one cell of its face, in HoTe, HoTe at 3.0 Å", "V₃Sn ends, before relaxing and in one cell of its face, in V, V₂Sn at 1.2 Å, V at 2.5 Å", "the potential has no spin, and was given Y in place of Ho"], "other_endings": ["in the same DFT with V₃Sn ending in V₂Sn, V at 1.2 Å, V₂Sn at 2.5 Å, which ranks 0.05 J/m² behind: contact potential +1.08 eV and work of separation 1.45 J/m², with a bare work function of 4.39 eV for V₃Sn and V–Ho nearest across (its joined cell's furthest atom, of Ho, moved 1.19 Å; less sure, for a slab that may have changed form)"], "bonding": "shortest distance across 2.68 Å (V–Te, the film's atom first); contacts within 1.17 times their covalent radii and 0.7 Å of both atoms' shortest: V–Te 6.5 per nm² at 2.68–3.23 Å, V–Ho 16.2 per nm² at 2.90–3.60 Å, Sn–Ho 5.4 per nm² at 3.05–3.40 Å", "structure": {"cell_A": [[4.305, 8.611, 0.0], [-8.611, 4.305, 0.0], [0.0, 0.0, 38.4]], "symbols": "Ho Te Ho Te Ho Te Ho Te Ho Te Ho Te Ho Te Ho Te Ho Te Ho Te Ho Te Ho Te Ho Te Ho Te Ho Te Ho Te Ho Te Ho Te Ho Te Ho Te V V Sn V V V Sn V V V Sn V V V Sn V V V Sn V V V Sn V V V Sn V V V Sn V V V Sn V V V Sn V V V Sn V V V Sn V V V Sn V V V Sn V V V Sn V V V Sn V V V Sn V V V Sn V V V Sn V V V Sn V", "substrate_atoms": 40, "positions_from_the_learned_potential_A": [[-2.14, 6.43, 8.2], [-4.3, 4.27, 7.51], [-4.3, 4.27, 10.61], [-2.14, 6.42, 11.15], [-2.15, 6.41, 14.36], [-4.31, 4.28, 14.11], [-4.39, 4.24, 17.58], [-1.89, 6.34, 17.41], [-2.14, 10.73, 8.2], [-4.3, 8.58, 7.51], [-4.3, 8.57, 10.61], [-2.14, 10.73, 11.15], [-2.16, 10.75, 14.39], [-4.29, 8.58, 14.24], [-4.39, 8.04, 17.7], [-2.49, 10.73, 17.45], [-6.45, 6.43, 8.2], [-4.3, 12.88, 7.51], [-4.3, 12.88, 10.61], [-6.45, 6.42, 11.15], [-6.45, 6.46, 14.05], [-4.3, 12.87, 13.97], [4.05, 8.72, 18.0], [-6.66, 6.22, 16.92], [2.16, 6.43, 8.2], [0.01, 4.27, 7.51], [0.01, 4.27, 10.61], [2.16, 6.42, 11.15], [2.15, 6.43, 14.23], [0.0, 4.3, 13.93], [0.22, 4.14, 18.15], [2.14, 6.41, 17.27], [-2.14, 2.12, 8.2], [0.01, 8.58, 7.51], [0.01, 8.57, 10.61], [-2.14, 2.12, 11.15], [-2.15, 2.1, 14.07], [-0.02, 8.58, 14.14], [0.06, 9.0, 17.41], [-2.01, 2.38, 16.93], [-0.42, 4.83, 30.63], [-6.43, 7.83, 30.63], [1.95, 6.33, 30.89], [-0.2, 7.41, 29.5], [1.44, 5.31, 28.26], [2.46, 7.35, 28.27], [-1.27, 5.25, 28.13], [-0.2, 7.41, 26.98], [-0.24, 4.73, 25.71], [-6.62, 7.92, 25.71], [1.95, 6.33, 25.71], [-0.2, 7.39, 24.47], [1.36, 5.26, 23.3], [2.53, 7.37, 23.28], [-1.35, 5.26, 23.25], [-0.32, 7.4, 21.88], [-0.3, 4.65, 20.96], [-6.59, 7.91, 20.8], [1.88, 6.26, 20.82], [-0.25, 7.21, 19.59], [1.73, 9.13, 30.63], [-4.28, 12.14, 30.63], [-0.2, 2.03, 30.89], [-2.35, 3.1, 29.5], [-0.71, 1.01, 28.26], [0.31, 3.04, 28.27], [0.88, 9.56, 28.13], [-2.35, 3.1, 26.98], [1.92, 9.04, 25.71], [-4.47, 12.23, 25.71], [-0.2, 2.02, 25.71], [-2.37, 3.06, 24.46], [-0.71, 0.98, 23.2], [0.31, 3.06, 23.17], [0.88, 9.51, 23.2], [-2.31, 3.04, 21.92], [1.84, 8.99, 20.67], [-4.51, 12.16, 20.9], [-0.14, 1.95, 20.57], [-2.53, 2.58, 19.53], [-4.73, 6.98, 30.63], [-2.13, 5.68, 30.63], [-2.35, 8.48, 30.89], [-4.5, 9.56, 29.5], [-2.86, 7.46, 28.26], [-1.84, 9.5, 28.27], [-5.58, 7.41, 28.13], [-4.5, 9.56, 26.98], [-4.54, 6.89, 25.71], [-2.31, 5.77, 25.71], [-2.35, 8.48, 25.71], [-4.49, 9.59, 24.46], [-2.87, 7.51, 23.13], [-1.85, 9.49, 23.13], [-5.58, 7.44, 23.25], [-4.47, 9.59, 21.93], [-4.5, 6.89, 20.8], [-2.18, 5.72, 20.37], [-2.42, 8.56, 20.41], [-4.44, 10.27, 19.51], [-2.58, 11.29, 30.63], [0.03, 9.98, 30.63], [-4.51, 4.18, 30.89], [-6.66, 5.26, 29.5], [-5.01, 3.16, 28.26], [-3.99, 5.2, 28.27], [-3.42, 11.71, 28.13], [-6.66, 5.26, 26.98], [-2.39, 11.19, 25.71], [-0.16, 10.08, 25.71], [-4.5, 4.18, 25.71], [-6.64, 5.27, 24.46], [-4.98, 3.13, 23.19], [-4.04, 5.22, 23.19], [-3.36, 11.72, 23.24], [-6.59, 5.26, 21.93], [-2.42, 11.34, 20.51], [-0.11, 10.0, 20.66], [-4.43, 4.16, 20.63], [-6.24, 5.91, 19.55]], "relaxed_positions_A": [[-2.14, 6.43, 8.2], [-4.3, 4.27, 7.51], [-4.3, 4.27, 10.61], [-2.14, 6.42, 11.15], [-2.1, 6.42, 14.2], [-4.28, 4.27, 14.11], [-4.29, 4.29, 17.64], [-1.83, 6.36, 17.22], [-2.14, 10.73, 8.2], [-4.3, 8.58, 7.51], [-4.3, 8.57, 10.61], [-2.14, 10.73, 11.15], [-2.16, 10.74, 14.21], [-4.28, 8.56, 14.17], [-4.29, 8.06, 17.85], [-2.44, 10.82, 17.23], [-6.45, 6.43, 8.2], [-4.3, 12.88, 7.51], [-4.3, 12.88, 10.61], [-6.45, 6.42, 11.15], [-6.44, 6.42, 14.06], [-4.3, 12.88, 13.92], [4.11, 8.76, 18.06], [-6.56, 6.22, 16.95], [2.16, 6.43, 8.2], [0.01, 4.27, 7.51], [0.01, 4.27, 10.61], [2.16, 6.42, 11.15], [2.17, 6.43, 14.22], [0.04, 4.28, 13.93], [0.23, 4.1, 18.05], [2.18, 6.42, 17.31], [-2.14, 2.12, 8.2], [0.01, 8.58, 7.51], [0.01, 8.57, 10.61], [-2.14, 2.12, 11.15], [-2.13, 2.13, 14.06], [0.02, 8.6, 14.15], [0.0, 9.11, 17.88], [-2.04, 2.33, 16.95], [-0.22, 4.94, 30.7], [-6.23, 7.95, 30.7], [2.16, 6.45, 30.96], [0.01, 7.53, 29.57], [1.65, 5.43, 28.33], [2.67, 7.47, 28.33], [-1.07, 5.37, 28.2], [0.01, 7.53, 27.04], [-0.03, 4.85, 25.77], [-6.41, 8.04, 25.77], [2.16, 6.45, 25.77], [-0.03, 7.42, 24.52], [1.53, 5.43, 23.34], [2.79, 7.46, 23.34], [-1.17, 5.3, 23.31], [-0.1, 7.45, 21.96], [-0.04, 4.85, 20.94], [-6.4, 8.06, 20.78], [2.16, 6.44, 20.88], [-0.13, 6.74, 19.54], [1.93, 9.25, 30.7], [-4.07, 12.25, 30.7], [0.01, 2.14, 30.96], [-2.15, 3.22, 29.57], [-0.5, 1.12, 28.33], [0.52, 3.16, 28.33], [1.09, 9.68, 28.2], [-2.15, 3.22, 27.04], [2.12, 9.15, 25.77], [-4.26, 12.34, 25.77], [0.01, 2.14, 25.77], [-2.19, 3.11, 24.51], [-0.53, 1.13, 23.24], [0.55, 3.15, 23.24], [1.07, 9.55, 23.3], [-2.19, 3.12, 21.99], [2.11, 9.13, 20.79], [-4.25, 12.33, 20.93], [0.01, 2.14, 20.61], [-2.48, 2.55, 19.59], [-4.52, 7.1, 30.7], [-1.92, 5.8, 30.7], [-2.15, 8.6, 30.96], [-4.3, 9.68, 29.57], [-2.65, 7.58, 28.33], [-1.64, 9.62, 28.33], [-5.37, 7.52, 28.2], [-4.3, 9.68, 27.04], [-4.34, 7.0, 25.77], [-2.11, 5.89, 25.77], [-2.15, 8.6, 25.77], [-4.26, 9.78, 24.52], [-2.63, 7.58, 23.12], [-1.66, 9.61, 23.12], [-5.36, 7.64, 23.3], [-4.18, 9.74, 21.95], [-4.33, 7.02, 20.87], [-2.11, 5.85, 20.75], [-2.14, 8.59, 20.42], [-4.16, 10.41, 19.53], [-2.37, 11.4, 30.7], [0.23, 10.1, 30.7], [-4.3, 4.29, 30.96], [-6.45, 5.37, 29.57], [-4.81, 3.28, 28.33], [-3.79, 5.31, 28.33], [-3.22, 11.83, 28.2], [-6.45, 5.37, 27.04], [-2.18, 11.31, 25.77], [0.05, 10.19, 25.77], [-4.3, 4.29, 25.77], [-6.4, 5.47, 24.51], [-4.73, 3.21, 23.24], [-3.86, 5.37, 23.24], [-3.12, 11.89, 23.3], [-6.41, 5.47, 21.99], [-2.19, 11.35, 20.69], [0.04, 10.18, 20.88], [-4.3, 4.29, 20.68], [-6.11, 6.03, 19.59]], "largest_force_eV_per_A": 0.066}, "notes_on_the_results": {"warnings": ["In the joined cell, through much of the slab of HoTe, some distances between neighbours have changed by about 0.5 Å beyond any strain, so it may no longer have the structure that is named."]}, "run_times": ["structure search with the learned potential PET-MAD and D3 (120 atoms): 352 s on 16 vCPUs (AMD EPYC).", "r²SCAN+rVV10 relaxation of a slab in our DFT code, 5 runs (40 to 120 atoms): 25 to 1,064 s each on 16 vCPUs (AMD EPYC, Intel Xeon).", "r²SCAN+rVV10 single point of a slab in our DFT code, 5 runs (40 to 120 atoms): 16 to 1,442 s each on 16 vCPUs (AMD EPYC, Intel Xeon)."]}